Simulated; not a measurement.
{"formula": "C12H10BrNO", "space_group": "P-1", "property": "electric field gradients and quadrupole couplings", "method": {"name": "r²SCAN+rVV10", "program": "dft", "known_error": "In our tests on 74 crystals, 83 quadrupole couplings of various elements lay typically 10% from the measured ones, and within 25% four times in five, though small ones can be far off."}, "notes": ["The gradients are for atoms at rest. Vzz is the tensor's principal value of largest size. A coupling is the size of eQVzz/h, for the isotope's tabulated quadrupole moment Q (Stone, IAEA, INDC(NDS)-0833, 2021). A site's number counts its element's sites in the structure's order.", "Our tests had no ²H, and no ¹⁴N in a molecule. Where water or a CH₃, NH₃ or NH₄ group turns, a measured coupling is an average, and can be far smaller.", "The remaining notes are on the crystal's structure and ground state.", "In a crystal of molecules, the gap in r²SCAN+rVV10 was typically 35 to 45% narrower than by G₀W₀ in our tests."], "values": {"sites": {"C1": {"Vzz_1e21_V_per_m2": -3.85, "asymmetry": 0.09}, "C2": {"Vzz_1e21_V_per_m2": 3.23, "asymmetry": 0.28}, "C3": {"Vzz_1e21_V_per_m2": -2.09, "asymmetry": 0.16}, "C4": {"Vzz_1e21_V_per_m2": 2.88, "asymmetry": 0.11}, "C5": {"Vzz_1e21_V_per_m2": 3.34, "asymmetry": 0.29}, "C6": {"Vzz_1e21_V_per_m2": 2.98, "asymmetry": 0.33}, "C7": {"Vzz_1e21_V_per_m2": 2.97, "asymmetry": 0.13}, "C8": {"Vzz_1e21_V_per_m2": 2.59, "asymmetry": 0.27}, "C9": {"Vzz_1e21_V_per_m2": 3.34, "asymmetry": 0.44}, "C10": {"Vzz_1e21_V_per_m2": 4.95, "asymmetry": 0.18}, "C11": {"Vzz_1e21_V_per_m2": -0.7, "asymmetry": 0.66}, "C12": {"Vzz_1e21_V_per_m2": 4.79, "asymmetry": 0.37}, "H1": {"Vzz_1e21_V_per_m2": 2.73, "asymmetry": 0.07, "isotope": "2H", "quadrupole_coupling_size_MHz": 0.189, "highest_NQR_line_MHz": 0.145}, "H2": {"Vzz_1e21_V_per_m2": 2.82, "asymmetry": 0.08, "isotope": "2H", "quadrupole_coupling_size_MHz": 0.195, "highest_NQR_line_MHz": 0.15}, "H3": {"Vzz_1e21_V_per_m2": 2.78, "asymmetry": 0.04, "isotope": "2H", "quadrupole_coupling_size_MHz": 0.192, "highest_NQR_line_MHz": 0.146}, "H4": {"Vzz_1e21_V_per_m2": 2.75, "asymmetry": 0.09, "isotope": "2H", "quadrupole_coupling_size_MHz": 0.19, "highest_NQR_line_MHz": 0.147}, "H5": {"Vzz_1e21_V_per_m2": 2.75, "asymmetry": 0.06, "isotope": "2H", "quadrupole_coupling_size_MHz": 0.19, "highest_NQR_line_MHz": 0.145}, "H6": {"Vzz_1e21_V_per_m2": 2.72, "asymmetry": 0.02, "isotope": "2H", "quadrupole_coupling_size_MHz": 0.188, "highest_NQR_line_MHz": 0.142}, "H7": {"Vzz_1e21_V_per_m2": 2.81, "asymmetry": 0.06, "isotope": "2H", "quadrupole_coupling_size_MHz": 0.194, "highest_NQR_line_MHz": 0.149}, "H8": {"Vzz_1e21_V_per_m2": 2.8, "asymmetry": 0.02, "isotope": "2H", "quadrupole_coupling_size_MHz": 0.193, "highest_NQR_line_MHz": 0.146}, "H9": {"Vzz_1e21_V_per_m2": 2.75, "asymmetry": 0.03, "isotope": "2H", "quadrupole_coupling_size_MHz": 0.19, "highest_NQR_line_MHz": 0.144}, "H10": {"Vzz_1e21_V_per_m2": 2.65, "asymmetry": 0.0, "isotope": "2H", "quadrupole_coupling_size_MHz": 0.183, "highest_NQR_line_MHz": 0.138}, "O": {"Vzz_1e21_V_per_m2": -18.3, "asymmetry": 0.25, "isotope": "17O", "quadrupole_coupling_size_MHz": 11.3, "highest_NQR_line_MHz": 3.36}, "N": {"Vzz_1e21_V_per_m2": -7.67, "asymmetry": 0.16, "isotope": "14N", "quadrupole_coupling_size_MHz": 3.79, "highest_NQR_line_MHz": 3.0}, "Br": {"Vzz_1e21_V_per_m2": 74.1, "asymmetry": 0.05, "Vzz_axis": "towards a neighbouring C", "isotope": "79Br", "quadrupole_coupling_size_MHz": 553, "highest_NQR_line_MHz": 277}}}, "structure": {"cell": {"a": 7.884, "b": 8.202, "c": 9.013, "alpha": 96.19, "beta": 100.78, "gamma": 111.38}, "sites": [["C", "2i", 0.0867, 0.4469, 0.3121], ["C", "2i", 0.1215, 0.7576, 0.3235], ["C", "2i", 0.1357, 0.6053, 0.2503], ["C", "2i", 0.1742, 0.9111, 0.2627], ["C", "2i", 0.1996, 0.6071, 0.1154], ["C", "2i", 0.2373, 0.9151, 0.127], ["C", "2i", 0.2486, 0.7608, 0.0547], ["C", "2i", 0.2592, 0.0679, 0.9085], ["C", "2i", 0.2913, 0.0794, 0.0629], ["C", "2i", 0.3006, 0.2173, 0.8248], ["C", "2i", 0.305, 0.1695, 0.6603], ["C", "2i", 0.3757, 0.2535, 0.1726], ["H", "2i", 0.0689, 0.7536, 0.4265], ["H", "2i", 0.1635, 0.0289, 0.32], ["H", "2i", 0.1729, 0.0588, 0.5997], ["H", "2i", 0.196, 0.9363, 0.8356], ["H", "2i", 0.2117, 0.4902, 0.0582], ["H", "2i", 0.2777, 0.2726, 0.2361], ["H", "2i", 0.2995, 0.7615, 0.9509], ["H", "2i", 0.3262, 0.2841, 0.6044], ["H", "2i", 0.4158, 0.1202, 0.6545], ["H", "2i", 0.434, 0.3667, 0.1192], ["O", "2i", 0.3258, 0.3692, 0.8818], ["N", "2i", 0.0502, 0.3152, 0.3587], ["Br", "2i", 0.4106, 0.7341, 0.6648]], "relaxed_in": "r²SCAN+rVV10", "starting_structure": "a measured one from the Crystallography Open Database"}, "ground_state": {"method": "r²SCAN+rVV10", "program": "dft", "energy_above_hull_meV_per_atom": 287, "magnetic_order": "none"}, "notes_on_the_results": {"notes": ["By Löwdin's projections, Br's p orbital along the axis of Vzz holds 1.23 electrons, and the two across it 1.96 each on average. These counts move charge from anions to cations, so they compare only between sites with like neighbours, and to about 0.03 electron. In our tests such counts followed large changes of a gradient, but not always those of about 10%.", "The remaining notes are on the crystal's structure and ground state.", "Its volume ends 8% smaller than in the measured structure from which it began. The calculation leaves out thermal and zero-point expansion."]}, "run_times": {"this_property": ["r²SCAN+rVV10 single point with electric field gradients (50 atoms, 80 k-points): 23 s on 16 vCPUs (AMD EPYC).", "r²SCAN+rVV10 single point (50 atoms, 80 k-points): 30 s on 16 vCPUs (AMD EPYC).", "Together these used 14 vCPU-minutes."]}}